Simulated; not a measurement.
{"formula": "YAsO4", "space_group": "I4_1/amd", "property": "elastic stiffness", "method": {"name": "r²SCAN, from the stresses under strains of about 1% with the atoms relaxed, at 0 K", "program": "dft", "known_error": "In our tests of r²SCAN on semiconductors and insulators without moments, the bulk modulus was typically 6% from the measured one (167 crystals), and the shear modulus 4%, mostly too high (57)."}, "notes": ["The constants are the independent ones, in Voigt's notation, with x along a and y in the plane of a and b.", "The first three moduli are a polycrystal's, as Hill's means of Reuss's and Voigt's bounds, and they give the sound speeds and the Debye temperature. The hydrostatic bulk modulus is a single crystal's, in the limit of zero pressure. The minimum conductivity is Cahill's estimate of what vibrations alone would carry in the same solid fully disordered, at high temperature, and isn't the crystal's.", "An elastically stable crystal can still have unstable vibrations.", "The remaining notes are on the crystal's structure and ground state.", "The gap in r²SCAN is typically 20 to 30% too narrow, by our tests."], "caution": "Some of these results are doubtful; see the notes after them.", "structure": {"origin_choice": 2, "cell": {"a": 7.067, "c": 6.297}, "sites": [["Y", "4a", 0, 0.75, 0.125], ["As", "4b", 0, 0.25, 0.375], ["O", "16h", 0, 0.0686, 0.2008]], "relaxed_in": "r²SCAN", "starting_structure": "a calculated one from the Materials Project"}, "values": {"bulk_modulus_GPa": 140, "shear_modulus_GPa": 59.7, "young_modulus_GPa": 157, "poisson_ratio": 0.31, "elastically_stable": true, "elastic_constants_GPa": {"C11": 250, "C12": 41.9, "C13": 94.2, "C33": 327, "C44": 66.1, "C66": 19.7}, "density_g_per_cm3": 4.81, "hydrostatic_bulk_modulus_GPa": 137, "bulk_modulus_bounds_GPa": [137, 143], "shear_modulus_bounds_GPa": [49.1, 70.2], "universal_anisotropy_index": 2.2, "bulk_over_shear_modulus": 2.34, "young_moduli_along_x_y_z_GPa": [222, 222, 267], "linear_compressibilities_along_x_y_z_per_TPa": [3.0, 3.0, 1.33], "longitudinal_sound_speed_km_per_s": 6.75, "transverse_sound_speed_km_per_s": 3.52, "mean_sound_speed_km_per_s": 3.94, "debye_temperature_K": 497, "minimum_lattice_thermal_conductivity_W_per_m_K": 1.4}, "measured": ["The measured bulk modulus is 142 GPa, at room temperature, by x-ray diffraction under pressure, on a powder of a natural crystal (Errandonea et al., arXiv:1201.5249, 2012).", "A bulk modulus that is fitted to volumes under pressure depends on how fast the fit lets it rise with pressure, and can be off by several per cent. At room temperature it also tends to lie below its value at 0 K.", "Measured: bulk modulus 142 GPa (zircon, powder, 300 K, high-pressure XRD).", "Measured: density 4.866 g/cm³ (chernovite, single crystal, calculated from X-ray cell).", "Measured: density 4.87 g/cm³ (chernovite)."], "ground_state": {"method": "r²SCAN", "program": "dft", "energy_above_hull_meV_per_atom": 0, "magnetic_order": "none"}, "notes_on_the_results": {"notes": ["The crystal is so anisotropic that its polycrystal's shear modulus, and what follows from that, is only a rough guide."]}, "run_times": {"this_property": ["r²SCAN relaxation in a fixed cell for the elastic constants, 2 runs (12 atoms, 5×5×5 k-mesh): 9 s (6 steps) and 10 s (5 steps) on 16 vCPUs (AMD EPYC).", "r²SCAN relaxation in a fixed cell for the elastic constants, 2 runs (12 atoms, 5×5×5 k-mesh): 9 s (3 steps) and 17 s (4 steps) on 4 vCPUs.", "Together these used 6.8 vCPU-minutes."]}}